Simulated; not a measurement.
{"formula": "Ba5Sb2P", "space_group": "C2/c", "property": "magnetic ground state among collinear orders", "method": {"name": "r²SCAN+rVV10", "program": "dft", "known_error": "On metals with no moment on V to Ni or in an f shell in our tests, it told rightly whether a magnet has a net moment or is an antiferromagnet in 4 of 7, gave moments to 7 of 18 that have no magnetic order, and made weak magnets' moments several times too large. Its competing phases and elements may have used any of our builds. Put on one zero, their energies agreed within 0.13 meV per atom in nine of ten, but about one magnetic run in fifty ended in another state."}, "notes": ["The moments are spins alone, and a site's is that within a sphere whose radius is about 0.4 of its atom's shortest bond.", "A label such as Ba1 counts that element's sites, in the structure's order.", "The values with spin–orbit coupling rest on a further run, with no atom moved and the spins started along c. All the others leave it out.", "The polarisation is averaged over about 0.1 eV."], "caution": "Some of these results are doubtful; see the notes after them.", "structure": {"cell": {"a": 18.537, "b": 8.064, "c": 9.104, "beta": 93.71}, "sites": [["Ba", "4e", 0, 0.0761, 0.25], ["Ba", "8f", 0.0895, 0.3755, 0.925], ["Ba", "8f", 0.2212, 0.0698, 0.3093], ["Sb", "8f", 0.102, 0.2138, 0.5683], ["P", "4c", 0.25, 0.25, 0]], "relaxed_in": "r²SCAN+rVV10", "starting_structure": "a calculated one from the Alexandria database"}, "values": {"magnetic_order": "ferromagnetic", "kind_of_order_is_decided_in_this_method": false, "net_moment_μB_per_formula_unit": 0.99, "magnetisation_T": 0.034, "site_moments_μB": {"Ba1": 0.08, "Ba2": 0.05}, "spin_polarisation_at_fermi_level_percent": 58, "with_spin_orbit": {"net_spin_moment_μB_per_formula_unit": 0.98}, "without_it_on_the_same_k_points": {"net_spin_moment_μB_per_formula_unit": 0.98}, "list_of_orders": [{"order": "parallel spins", "energy_meV_per_magnetic_atom": 0}, {"order": "no moments", "energy_meV_per_magnetic_atom": 48}]}, "ground_state": {"method": "r²SCAN+rVV10", "program": "dft", "energy_above_hull_meV_per_atom": 59}, "notes_on_the_results": {"notes": ["By their coarse meshes of k-points, the list's energies can be several meV off.", "The crystal lies 59 meV per atom above another structure of this formula, one built by analogy with a form of Sr₅Sb₂P, in space group Pnma.", "The magnetic order is undecided, since a rougher run with opposed spins, which are slight within the atomic spheres, ended near or below parallel spins and wasn't followed up. The values are for the lowest of the other states. DFT often gives a metal weak moments that the real one lacks, so this one's may not be real.", "No state is clearly lower than this one, of those found from seven collinear starts. The list's distances and energies, per magnetic atom, are from rougher runs with fewer k-points, on the structure relaxed from parallel spins. With the two compared states relaxed and with the full k-points, the best other state lies 42 meV per magnetic atom higher. Most of the moment lies outside the spheres of the atoms that count as magnetic, so these energies aren't couplings between those atoms' spins. One rougher run, whose opposed spins are slight within the atomic spheres, ended 0.9 meV per magnetic atom below parallel spins, and isn't counted among the other states. So parallel spins may lead by less or not at all. The atoms that count as magnetic here are 3/5 of the Ba.", "It isn't a half-metal: the majority spin has a gap of 0.22 eV, but the bands that touch have opposite spins.", "The ground state's bands, in r²SCAN+rVV10, touch or overlap only slightly, and that functional can close a real gap."]}}